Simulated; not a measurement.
{"material": "amorphous Dy₁O₀.₉₁N₀.₃₉ on 4H-SiC", "family": "amorphous insulators on GaN and silicon carbide", "design": {"channel": "4H-SiC", "host": "Dy", "guest": null, "share": 0.4, "nitrogen": 0.3}, "what": "one periodic stack of amorphous Dy₁O₀.₉₁N₀.₃₉ and 4H-SiC(0001), with two interfaces", "formula": "Dy41C120H24N19O45Si120", "method": "Quenched from the melt with the learned potential PET-MAD, and partly relaxed in r²SCAN (our DFT code) with the channel's inner planes held. The barriers use this stack's line-up, HSE06 edges for the channel, and dielectric-dependent PBE0 edges for the vibrating glass. The channel is two mirrored halves, whose backs are capped with hydrogen and face each other across a gap.", "check_against_measurements": {"summary": "Barriers for holes were compared with 18 photoemission values from three groups, mostly of simple oxides on GaN. A change of insulator within one group's values was 0.63 eV off, against 1.03 eV for predicting no change, but among the metal oxides alone it was hardly better than predicting no change. Barriers for electrons failed the same check (1.6 eV off, no better than no change), and oxynitrides, the interface's own dipole and the other properties are unchecked.", "properties": {"barrier for holes": {"bar": "missed, with an error in a change of 0.63 eV, where 0.5 was allowed and predicting no change gives 1.03", "least_change_taken_as_resolved": "0.65 eV"}}, "failed": {"barrier for electrons": "an error in a change of 1.63 eV, against a bar of 0.50 and 1.60 for predicting no change"}}, "known_limit": "Against 12 measured cases on GaN and SiC, ten of this method's conduction edges were within about 0.8 eV, as often high as low. MgO's was about 3 eV too low, and that of an oxide of Al and Ti 1.5 eV too high. So a change in the barrier for electrons between insulators was no better than predicting none. Where our DFT code holds a lanthanide's 4f shell in the core, it uses pslibrary's PAW files with an added f projector. That projector was set by agreement with VASP, so a repeat in VASP isn't wholly independent.", "caveats": ["The learned potential treated Dy as Y. DFT has Dy with its 4f shell in the core, so the edges leave out any 4f levels.", "By our own rule, a cell is partly crystallised if its cations' strongest Bragg peak is over half a perfect crystal's. Glassy ones have 0.15 to 0.4 of it, and some lie between.", "The hybrid's gaps of these glasses can miss those of real films by about 2 eV either way. Silica's is 9.9 eV against a measured 8.9 (Afanas'ev and Stesmans, 2000), and MgO's barriers on GaN are 2.3 eV for holes and 0.1 for electrons, against a measured 1.2 and 2.8 (Supardan and colleagues, 2019)."], "quench_ps": 13.8, "partly_crystallised": false, "strongest_bragg_peak_of_the_cations": 0.342, "barriers_ev": {"electrons": -0.42, "holes": 0.506}, "r2scan_gap_at_one_k_point_ev": 1.524, "largest_force_left_ev_angstrom": 0.076, "structure_from_learned_potential": {"lattice_angstrom": [[9.228, 5.328, 0.0], [-9.228, 5.328, 0.0], [0.0, 0.0, 48.083]], "sites_fractional": [["Si", 0.0028, 0.5031, 0.5721], ["Si", 0.1672, 0.838, 0.571], ["Si", 0.9982, 0.0195, 0.5669], ["Si", 0.1481, 0.316, 0.5669], ["Si", 0.3313, 0.6741, 0.571], ["Si", 0.331, 0.1659, 0.5719], ["Si", 0.4909, 0.4991, 0.5726], ["Si", 0.6664, 0.8365, 0.5685], ["Si", 0.5075, 0.0041, 0.5703], ["Si", 0.6675, 0.3375, 0.5728], ["Si", 0.8351, 0.6705, 0.5716], ["Si", 0.8539, 0.1692, 0.5683], ["C", 0.1651, 0.6718, 0.5571], ["C", 0.3372, 0.0027, 0.558], ["C", 0.1723, 0.1675, 0.5543], ["C", 0.3224, 0.4965, 0.5588], ["C", 0.4999, 0.8347, 0.5566], ["C", 0.4982, 0.3339, 0.5584], ["C", 0.6644, 0.6659, 0.5583], ["C", 0.828, 0.9977, 0.5537], ["C", 0.6769, 0.172, 0.5591], ["C", 0.8347, 0.504, 0.5585], ["C", 0.9996, 0.8427, 0.5589], ["C", 0.9995, 0.3398, 0.5546], ["Si", 0.1663, 0.6675, 0.5181], ["Si", 0.3341, 0.0004, 0.5183], ["Si", 0.1686, 0.167, 0.5161], ["Si", 0.3309, 0.4989, 0.5183], ["Si", 0.4994, 0.8334, 0.5175], ["Si", 0.4996, 0.3335, 0.5187], ["Si", 0.6662, 0.6656, 0.5183], ["Si", 0.832, 0.9994, 0.5158], ["Si", 0.669, 0.1681, 0.5184], ["Si", 0.8332, 0.5006, 0.5186], ["Si", 0.9998, 0.8348, 0.5181], ["Si", 0.9997, 0.3351, 0.5164], ["C", 0.1667, 0.5, 0.5046], ["C", 0.3333, 0.8333, 0.5046], ["C", 0.1667, 1.0, 0.5046], ["C", 0.3333, 0.3333, 0.5046], ["C", 0.5, 0.6667, 0.5046], ["C", 0.5, 0.1667, 0.5046], ["C", 0.6667, 0.5, 0.5046], ["C", 0.8333, 0.8333, 0.5046], ["C", 0.6667, 1.0, 0.5046], ["C", 0.8333, 0.3333, 0.5046], ["C", 0.0, 0.6667, 0.5046], ["C", 0.0, 0.1667, 0.5046], ["Si", 0.1667, 0.5, 0.4652], ["Si", 0.3333, 0.8333, 0.4652], ["Si", 0.1667, 1.0, 0.4652], ["Si", 0.3333, 0.3333, 0.4652], ["Si", 0.5, 0.6667, 0.4652], ["Si", 0.5, 0.1667, 0.4652], ["Si", 0.6667, 0.5, 0.4652], ["Si", 0.8333, 0.8333, 0.4652], ["Si", 0.6667, 1.0, 0.4652], ["Si", 0.8333, 0.3333, 0.4652], ["Si", 0.0, 0.6667, 0.4652], ["Si", 0.0, 0.1667, 0.4652], ["C", 0.1667, 0.6667, 0.4521], ["C", 0.3333, 0.0, 0.4521], ["C", 0.1667, 0.1667, 0.4521], ["C", 0.3333, 0.5, 0.4521], ["C", 0.5, 0.8333, 0.4521], ["C", 0.5, 0.3333, 0.4521], ["C", 0.6667, 0.6667, 0.4521], ["C", 0.8333, 0.0, 0.4521], ["C", 0.6667, 0.1667, 0.4521], ["C", 0.8333, 0.5, 0.4521], ["C", 0.0, 0.8333, 0.4521], ["C", 0.0, 0.3333, 0.4521], ["Si", 0.1667, 0.6667, 0.4128], ["Si", 0.3333, 0.0, 0.4128], ["Si", 0.1667, 0.1667, 0.4128], ["Si", 0.3333, 0.5, 0.4128], ["Si", 0.5, 0.8333, 0.4128], ["Si", 0.5, 0.3333, 0.4128], ["Si", 0.6667, 0.6667, 0.4128], ["Si", 0.8333, 0.0, 0.4128], ["Si", 0.6667, 0.1667, 0.4128], ["Si", 0.8333, 0.5, 0.4128], ["Si", 0.0, 0.8333, 0.4128], ["Si", 0.0, 0.3333, 0.4128], ["C", 1.0, 0.5, 0.3999], ["C", 0.1667, 0.8333, 0.3999], ["C", 0.0, 0.0, 0.3999], ["C", 0.1667, 0.3333, 0.3999], ["C", 0.3333, 0.6667, 0.3999], ["C", 0.3333, 0.1667, 0.3999], ["C", 0.5, 0.5, 0.3999], ["C", 0.6667, 0.8333, 0.3999], ["C", 0.5, 1.0, 0.3999], ["C", 0.6667, 0.3333, 0.3999], ["C", 0.8333, 0.6667, 0.3999], ["C", 0.8333, 0.1667, 0.3999], ["Si", 1.0, 0.5, 0.3605], ["Si", 0.1667, 0.8333, 0.3605], ["Si", 0.0, 0.0, 0.3605], ["Si", 0.1667, 0.3333, 0.3605], ["Si", 0.3333, 0.6667, 0.3605], ["Si", 0.3333, 0.1667, 0.3605], ["Si", 0.5, 0.5, 0.3605], ["Si", 0.6667, 0.8333, 0.3605], ["Si", 0.5, 1.0, 0.3605], ["Si", 0.6667, 0.3333, 0.3605], ["Si", 0.8333, 0.6667, 0.3605], ["Si", 0.8333, 0.1667, 0.3605], ["C", 0.1667, 0.6667, 0.3474], ["C", 0.3333, 0.0, 0.3474], ["C", 0.1667, 0.1667, 0.3474], ["C", 0.3333, 0.5, 0.3474], ["C", 0.5, 0.8333, 0.3474], ["C", 0.5, 0.3333, 0.3474], ["C", 0.6667, 0.6667, 0.3474], ["C", 0.8333, 0.0, 0.3474], ["C", 0.6667, 0.1667, 0.3474], ["C", 0.8333, 0.5, 0.3474], ["C", 0.0, 0.8333, 0.3474], ["C", 0.0, 0.3333, 0.3474], ["H", 0.1667, 0.6667, 0.3251], ["H", 0.3333, 0.0, 0.3251], ["H", 0.1667, 0.1667, 0.3251], ["H", 0.3333, 0.5, 0.3251], ["H", 0.5, 0.8333, 0.3251], ["H", 0.5, 0.3333, 0.3251], ["H", 0.6667, 0.6667, 0.3251], ["H", 0.8333, 0.0, 0.3251], ["H", 0.6667, 0.1667, 0.3251], ["H", 0.8333, 0.5, 0.3251], ["H", 0.0, 0.8333, 0.3251], ["H", 0.0, 0.3333, 0.3251], ["Si", 0.9972, 0.4993, 0.9984], ["Si", 0.1657, 0.8355, 0.9955], ["Si", 0.0015, 0.0081, 0.0006], ["Si", 0.1658, 0.3355, 0.0011], ["Si", 0.3298, 0.6672, 0.0], ["Si", 0.3326, 0.1721, 0.9985], ["Si", 0.5027, 0.5054, 0.9999], ["Si", 0.6675, 0.838, 0.9992], ["Si", 0.4972, 0.0022, 0.001], ["Si", 0.6675, 0.3382, 0.997], ["Si", 0.8375, 0.6772, 0.0001], ["Si", 0.8307, 0.1686, 0.0036], ["C", 0.1635, 0.6681, 0.012], ["C", 0.33, 0.0022, 0.0121], ["C", 0.1676, 0.1709, 0.0137], ["C", 0.3337, 0.5026, 0.0131], ["C", 0.4987, 0.8345, 0.013], ["C", 0.501, 0.3371, 0.0125], ["C", 0.6679, 0.672, 0.0132], ["C", 0.8325, 0.0018, 0.0139], ["C", 0.6645, 0.1707, 0.0132], ["C", 0.8336, 0.5045, 0.0119], ["C", 0.0042, 0.8412, 0.0126], ["C", 0.9992, 0.3362, 0.0138], ["Si", 0.1657, 0.6674, 0.0514], ["Si", 0.3318, 0.9999, 0.0515], ["Si", 0.1673, 0.1672, 0.0525], ["Si", 0.3335, 0.5004, 0.0523], ["Si", 0.4996, 0.8331, 0.0522], ["Si", 0.5004, 0.3338, 0.0517], ["Si", 0.6668, 0.6675, 0.0522], ["Si", 0.833, 0.9998, 0.0528], ["Si", 0.6663, 0.1678, 0.0525], ["Si", 0.8333, 0.5008, 0.0515], ["Si", 0.0016, 0.8348, 0.0518], ["Si", 0.9998, 0.334, 0.0528], ["C", 0.1667, 0.5, 0.0653], ["C", 0.3333, 0.8333, 0.0653], ["C", 0.1667, 1.0, 0.0653], ["C", 0.3333, 0.3333, 0.0653], ["C", 0.5, 0.6667, 0.0653], ["C", 0.5, 0.1667, 0.0653], ["C", 0.6667, 0.5, 0.0653], ["C", 0.8333, 0.8333, 0.0653], ["C", 0.6667, 1.0, 0.0653], ["C", 0.8333, 0.3333, 0.0653], ["C", 0.0, 0.6667, 0.0653], ["C", 0.0, 0.1667, 0.0653], ["Si", 0.1667, 0.5, 0.1047], ["Si", 0.3333, 0.8333, 0.1047], ["Si", 0.1667, 1.0, 0.1047], ["Si", 0.3333, 0.3333, 0.1047], ["Si", 0.5, 0.6667, 0.1047], ["Si", 0.5, 0.1667, 0.1047], ["Si", 0.6667, 0.5, 0.1047], ["Si", 0.8333, 0.8333, 0.1047], ["Si", 0.6667, 1.0, 0.1047], ["Si", 0.8333, 0.3333, 0.1047], ["Si", 0.0, 0.6667, 0.1047], ["Si", 0.0, 0.1667, 0.1047], ["C", 0.1667, 0.6667, 0.1178], ["C", 0.3333, 0.0, 0.1178], ["C", 0.1667, 0.1667, 0.1178], ["C", 0.3333, 0.5, 0.1178], ["C", 0.5, 0.8333, 0.1178], ["C", 0.5, 0.3333, 0.1178], ["C", 0.6667, 0.6667, 0.1178], ["C", 0.8333, 0.0, 0.1178], ["C", 0.6667, 0.1667, 0.1178], ["C", 0.8333, 0.5, 0.1178], ["C", 0.0, 0.8333, 0.1178], ["C", 0.0, 0.3333, 0.1178], ["Si", 0.1667, 0.6667, 0.1571], ["Si", 0.3333, 0.0, 0.1571], ["Si", 0.1667, 0.1667, 0.1571], ["Si", 0.3333, 0.5, 0.1571], ["Si", 0.5, 0.8333, 0.1571], ["Si", 0.5, 0.3333, 0.1571], ["Si", 0.6667, 0.6667, 0.1571], ["Si", 0.8333, 0.0, 0.1571], ["Si", 0.6667, 0.1667, 0.1571], ["Si", 0.8333, 0.5, 0.1571], ["Si", 0.0, 0.8333, 0.1571], ["Si", 0.0, 0.3333, 0.1571], ["C", 1.0, 0.5, 0.1701], ["C", 0.1667, 0.8333, 0.1701], ["C", 0.0, 0.0, 0.1701], ["C", 0.1667, 0.3333, 0.1701], ["C", 0.3333, 0.6667, 0.1701], ["C", 0.3333, 0.1667, 0.1701], ["C", 0.5, 0.5, 0.1701], ["C", 0.6667, 0.8333, 0.1701], ["C", 0.5, 1.0, 0.1701], ["C", 0.6667, 0.3333, 0.1701], ["C", 0.8333, 0.6667, 0.1701], ["C", 0.8333, 0.1667, 0.1701], ["Si", 1.0, 0.5, 0.2095], ["Si", 0.1667, 0.8333, 0.2095], ["Si", 0.0, 0.0, 0.2095], ["Si", 0.1667, 0.3333, 0.2095], ["Si", 0.3333, 0.6667, 0.2095], ["Si", 0.3333, 0.1667, 0.2095], ["Si", 0.5, 0.5, 0.2095], ["Si", 0.6667, 0.8333, 0.2095], ["Si", 0.5, 1.0, 0.2095], ["Si", 0.6667, 0.3333, 0.2095], ["Si", 0.8333, 0.6667, 0.2095], ["Si", 0.8333, 0.1667, 0.2095], ["C", 0.1667, 0.6667, 0.2226], ["C", 0.3333, 0.0, 0.2226], ["C", 0.1667, 0.1667, 0.2226], ["C", 0.3333, 0.5, 0.2226], ["C", 0.5, 0.8333, 0.2226], ["C", 0.5, 0.3333, 0.2226], ["C", 0.6667, 0.6667, 0.2226], ["C", 0.8333, 0.0, 0.2226], ["C", 0.6667, 0.1667, 0.2226], ["C", 0.8333, 0.5, 0.2226], ["C", 0.0, 0.8333, 0.2226], ["C", 0.0, 0.3333, 0.2226], ["H", 0.1667, 0.6667, 0.2448], ["H", 0.3333, 0.0, 0.2448], ["H", 0.1667, 0.1667, 0.2448], ["H", 0.3333, 0.5, 0.2448], ["H", 0.5, 0.8333, 0.2448], ["H", 0.5, 0.3333, 0.2448], ["H", 0.6667, 0.6667, 0.2448], ["H", 0.8333, 0.0, 0.2448], ["H", 0.6667, 0.1667, 0.2448], ["H", 0.8333, 0.5, 0.2448], ["H", 0.0, 0.8333, 0.2448], ["H", 0.0, 0.3333, 0.2448], ["N", 0.4646, 0.1911, 0.6698], ["N", 0.4365, 0.8519, 0.8573], ["Dy", 0.1167, 0.2137, 0.7563], ["Dy", 0.0895, 0.0706, 0.6295], ["O", 0.9937, 0.9263, 0.7058], ["Dy", 0.0585, 0.1293, 0.8806], ["O", 0.1565, 0.3318, 0.9674], ["O", 0.1174, 0.2927, 0.9128], ["N", 0.5265, 0.4693, 0.8052], ["N", 0.0506, 0.3521, 0.7217], ["O", 0.4339, 0.052, 0.803], ["Dy", 0.2904, 0.7672, 0.683], ["O", 0.0949, 0.2246, 0.803], ["N", 0.0179, 0.4944, 0.6068], ["Dy", 0.2442, 0.4081, 0.6931], ["O", 0.9951, 0.4799, 0.9647], ["O", 0.6897, 0.8641, 0.6022], ["N", 0.3017, 0.1518, 0.6077], ["O", 0.3384, 0.9432, 0.7134], ["N", 0.1375, 0.1945, 0.667], ["Dy", 0.5907, 0.0987, 0.6966], ["Dy", 0.4901, 0.1629, 0.9392], ["O", 0.1094, 0.6413, 0.8894], ["Dy", 0.366, 0.0113, 0.758], ["Dy", 0.6927, 0.5285, 0.9396], ["O", 0.0027, 0.5795, 0.7582], ["N", 0.3771, 0.3337, 0.7203], ["O", 0.3617, 0.6367, 0.9137], ["Dy", 0.2168, 0.5957, 0.7476], ["N", 0.814, 0.3283, 0.8011], ["Dy", 0.5059, 0.8453, 0.9401], ["N", 0.1455, 0.971, 0.8869], ["O", 0.8999, 0.6781, 0.8285], ["O", 0.4978, 0.0039, 0.9672], ["O", 0.8459, 0.6796, 0.6066], ["Dy", 0.494, 0.4892, 0.755], ["Dy", 0.9275, 0.3986, 0.6835], ["Dy", 0.8357, 0.309, 0.7515], ["O", 0.6328, 0.6911, 0.8622], ["Dy", 0.2794, 0.4271, 0.8138], ["Dy", 0.984, 0.5585, 0.8049], ["O", 0.2114, 0.5992, 0.8193], ["Dy", 0.5868, 0.4083, 0.6959], ["Dy", 0.0134, 0.6598, 0.635], ["O", 0.8844, 0.5895, 0.6774], ["N", 0.1563, 0.5466, 0.6639], ["Dy", 0.1438, 0.641, 0.9371], ["Dy", 0.9494, 0.1775, 0.9434], ["Dy", 0.5816, 0.2782, 0.8138], ["Dy", 0.7002, 0.7013, 0.8196], ["Dy", 0.667, 0.9251, 0.8761], ["Dy", 0.5052, 0.4459, 0.8694], ["Dy", 0.2425, 0.0833, 0.6987], ["Dy", 0.3582, 0.9921, 0.633], ["Dy", 0.2835, 0.6264, 0.8707], ["O", 0.3724, 0.6476, 0.7115], ["Dy", 0.5987, 0.7318, 0.6942], ["N", 0.9957, 0.1588, 0.5944], ["Dy", 0.9045, 0.0646, 0.6902], ["O", 0.3265, 0.663, 0.9658], ["O", 0.6847, 0.9455, 0.7123], ["O", 0.8649, 0.6786, 0.9101], ["O", 0.3298, 0.1797, 0.9648], ["O", 0.8637, 0.0781, 0.8545], ["O", 0.1617, 0.8403, 0.6052], ["O", 0.8423, 0.6994, 0.9666], ["N", 0.1568, 0.827, 0.9598], ["O", 0.3808, 0.8087, 0.7654], ["O", 0.2018, 0.0688, 0.7493], ["Dy", 0.4842, 0.3341, 0.6312], ["O", 0.7402, 0.3416, 0.713], ["O", 0.2972, 0.4195, 0.8595], ["O", 0.2826, 0.4604, 0.7679], ["N", 0.7946, 0.1736, 0.6688], ["O", 0.8831, 0.0067, 0.911], ["O", 0.6019, 0.1121, 0.7477], ["O", 0.6736, 0.8538, 0.9656], ["O", 0.6536, 0.3355, 0.6063], ["O", 0.9961, 0.0264, 0.9667], ["Dy", 0.9928, 0.7431, 0.8733], ["O", 0.4879, 0.9117, 0.6614], ["Dy", 0.4323, 0.8444, 0.8118], ["Dy", 0.8594, 0.1331, 0.8106], ["N", 0.6611, 0.883, 0.803], ["O", 0.3365, 0.6887, 0.6045], ["O", 0.1741, 0.8666, 0.6605], ["N", 0.4755, 0.508, 0.6074], ["Dy", 0.6471, 0.9363, 0.7567], ["Dy", 0.3946, 0.0221, 0.8748], ["Dy", 0.3253, 0.4311, 0.9355], ["O", 0.5088, 0.5173, 0.9659], ["O", 0.8708, 0.1223, 0.7629], ["O", 0.5476, 0.5418, 0.6648], ["N", 0.6668, 0.3365, 0.9619], ["Dy", 0.6673, 0.6858, 0.628], ["O", 0.763, 0.8781, 0.6585], ["Dy", 0.0017, 0.878, 0.9356], ["O", 0.5232, 0.0102, 0.6042], ["Dy", 0.6885, 0.018, 0.635], ["Dy", 0.9094, 0.7071, 0.7173], ["Dy", 0.2048, 0.484, 0.6239], ["N", 0.5461, 0.0207, 0.9078], ["N", 0.6782, 0.6312, 0.7254], ["O", 0.5162, 0.253, 0.8566], ["O", 0.4918, 0.3913, 0.913]]}, "structure_after_r2scan": {"lattice_angstrom": [[9.228, 5.328, 0.0], [-9.228, 5.328, 0.0], [0.0, 0.0, 48.083]], "sites_fractional": [["Si", 0.0042, 0.4982, 0.5721], ["Si", 0.1657, 0.8342, 0.5716], ["Si", 0.9984, 0.0174, 0.5665], ["Si", 0.1506, 0.314, 0.5662], ["Si", 0.3329, 0.6734, 0.5713], ["Si", 0.3311, 0.1599, 0.5717], ["Si", 0.4875, 0.4919, 0.5728], ["Si", 0.6679, 0.8319, 0.5686], ["Si", 0.5101, 0.0018, 0.5707], ["Si", 0.6688, 0.3359, 0.5724], ["Si", 0.8363, 0.6662, 0.5713], ["Si", 0.8534, 0.1666, 0.5683], ["C", 0.1656, 0.6693, 0.5575], ["C", 0.3375, 0.9975, 0.5583], ["C", 0.1737, 0.1646, 0.5542], ["C", 0.3239, 0.496, 0.5587], ["C", 0.502, 0.8329, 0.5569], ["C", 0.498, 0.3301, 0.5583], ["C", 0.6641, 0.6609, 0.5586], ["C", 0.8273, 0.995, 0.5538], ["C", 0.6767, 0.1704, 0.559], ["C", 0.8365, 0.5009, 0.5583], ["C", 0.9997, 0.8399, 0.5589], ["C", 0.0002, 0.3359, 0.5545], ["Si", 0.1664, 0.6674, 0.5183], ["Si", 0.3344, 0.9993, 0.5184], ["Si", 0.1691, 0.1667, 0.5161], ["Si", 0.3307, 0.4986, 0.5182], ["Si", 0.4997, 0.8331, 0.5177], ["Si", 0.4995, 0.3327, 0.5187], ["Si", 0.6658, 0.6643, 0.5184], ["Si", 0.8316, 0.9989, 0.5159], ["Si", 0.6694, 0.1678, 0.5184], ["Si", 0.8337, 0.5001, 0.5186], ["Si", 0.9999, 0.8347, 0.5181], ["Si", 0.9996, 0.3347, 0.5163], ["C", 0.1667, 0.5, 0.5046], ["C", 0.3333, 0.8333, 0.5046], ["C", 0.1667, 1.0, 0.5046], ["C", 0.3333, 0.3333, 0.5046], ["C", 0.5, 0.6667, 0.5046], ["C", 0.5, 0.1667, 0.5046], ["C", 0.6667, 0.5, 0.5046], ["C", 0.8333, 0.8333, 0.5046], ["C", 0.6667, 1.0, 0.5046], ["C", 0.8333, 0.3333, 0.5046], ["C", 0.0, 0.6667, 0.5046], ["C", 0.0, 0.1667, 0.5046], ["Si", 0.1667, 0.5, 0.4652], ["Si", 0.3333, 0.8333, 0.4652], ["Si", 0.1667, 1.0, 0.4652], ["Si", 0.3333, 0.3333, 0.4652], ["Si", 0.5, 0.6667, 0.4652], ["Si", 0.5, 0.1667, 0.4652], ["Si", 0.6667, 0.5, 0.4652], ["Si", 0.8333, 0.8333, 0.4652], ["Si", 0.6667, 1.0, 0.4652], ["Si", 0.8333, 0.3333, 0.4652], ["Si", 0.0, 0.6667, 0.4652], ["Si", 0.0, 0.1667, 0.4652], ["C", 0.1667, 0.6667, 0.4521], ["C", 0.3333, 0.0, 0.4521], ["C", 0.1667, 0.1667, 0.4521], ["C", 0.3333, 0.5, 0.4521], ["C", 0.5, 0.8333, 0.4521], ["C", 0.5, 0.3333, 0.4521], ["C", 0.6667, 0.6667, 0.4521], ["C", 0.8333, 0.0, 0.4521], ["C", 0.6667, 0.1667, 0.4521], ["C", 0.8333, 0.5, 0.4521], ["C", 0.0, 0.8333, 0.4521], ["C", 0.0, 0.3333, 0.4521], ["Si", 0.1667, 0.6667, 0.4128], ["Si", 0.3333, 0.0, 0.4128], ["Si", 0.1667, 0.1667, 0.4128], ["Si", 0.3333, 0.5, 0.4128], ["Si", 0.5, 0.8333, 0.4128], ["Si", 0.5, 0.3333, 0.4128], ["Si", 0.6667, 0.6667, 0.4128], ["Si", 0.8333, 0.0, 0.4128], ["Si", 0.6667, 0.1667, 0.4128], ["Si", 0.8333, 0.5, 0.4128], ["Si", 0.0, 0.8333, 0.4128], ["Si", 0.0, 0.3333, 0.4128], ["C", 1.0, 0.5, 0.3999], ["C", 0.1667, 0.8333, 0.3999], ["C", 0.0, 0.0, 0.3999], ["C", 0.1667, 0.3333, 0.3999], ["C", 0.3333, 0.6667, 0.3999], ["C", 0.3333, 0.1667, 0.3999], ["C", 0.5, 0.5, 0.3999], ["C", 0.6667, 0.8333, 0.3999], ["C", 0.5, 1.0, 0.3999], ["C", 0.6667, 0.3333, 0.3999], ["C", 0.8333, 0.6667, 0.3999], ["C", 0.8333, 0.1667, 0.3999], ["Si", 1.0, 0.5, 0.3605], ["Si", 0.1667, 0.8333, 0.3605], ["Si", 0.0, 0.0, 0.3605], ["Si", 0.1667, 0.3333, 0.3605], ["Si", 0.3333, 0.6667, 0.3605], ["Si", 0.3333, 0.1667, 0.3605], ["Si", 0.5, 0.5, 0.3605], ["Si", 0.6667, 0.8333, 0.3605], ["Si", 0.5, 1.0, 0.3605], ["Si", 0.6667, 0.3333, 0.3605], ["Si", 0.8333, 0.6667, 0.3605], ["Si", 0.8333, 0.1667, 0.3605], ["C", 0.1667, 0.6667, 0.3474], ["C", 0.3333, 0.0, 0.3474], ["C", 0.1667, 0.1667, 0.3474], ["C", 0.3333, 0.5, 0.3474], ["C", 0.5, 0.8333, 0.3474], ["C", 0.5, 0.3333, 0.3474], ["C", 0.6667, 0.6667, 0.3474], ["C", 0.8333, 0.0, 0.3474], ["C", 0.6667, 0.1667, 0.3474], ["C", 0.8333, 0.5, 0.3474], ["C", 0.0, 0.8333, 0.3474], ["C", 0.0, 0.3333, 0.3474], ["H", 0.1667, 0.6667, 0.3251], ["H", 0.3333, 0.0, 0.3251], ["H", 0.1667, 0.1667, 0.3251], ["H", 0.3333, 0.5, 0.3251], ["H", 0.5, 0.8333, 0.3251], ["H", 0.5, 0.3333, 0.3251], ["H", 0.6667, 0.6667, 0.3251], ["H", 0.8333, 0.0, 0.3251], ["H", 0.6667, 0.1667, 0.3251], ["H", 0.8333, 0.5, 0.3251], ["H", 0.0, 0.8333, 0.3251], ["H", 0.0, 0.3333, 0.3251], ["Si", 0.9951, 0.4986, 0.999], ["Si", 0.1662, 0.833, 0.996], ["Si", 0.0036, 0.0032, 0.0004], ["Si", 0.1644, 0.3311, 0.9998], ["Si", 0.3283, 0.6634, 0.9993], ["Si", 0.3334, 0.1708, 0.9982], ["Si", 0.5045, 0.5023, 0.9995], ["Si", 0.6683, 0.8363, 0.9994], ["Si", 0.4958, 0.9943, 0.0008], ["Si", 0.6663, 0.331, 0.9978], ["Si", 0.835, 0.6727, 0.0001], ["Si", 0.8305, 0.1666, 0.0087], ["C", 0.1638, 0.6655, 0.0121], ["C", 0.3315, 0.001, 0.0117], ["C", 0.1675, 0.1682, 0.0132], ["C", 0.3328, 0.4986, 0.0119], ["C", 0.4979, 0.8293, 0.013], ["C", 0.5012, 0.3341, 0.0125], ["C", 0.6675, 0.6701, 0.013], ["C", 0.8348, 0.001, 0.0136], ["C", 0.6629, 0.1643, 0.0136], ["C", 0.8313, 0.5009, 0.0122], ["C", 0.0026, 0.8365, 0.0126], ["C", 0.9991, 0.3342, 0.0134], ["Si", 0.1659, 0.6672, 0.0515], ["Si", 0.3318, 0.9996, 0.0514], ["Si", 0.1679, 0.1669, 0.0522], ["Si", 0.3336, 0.4996, 0.0517], ["Si", 0.4987, 0.8313, 0.0521], ["Si", 0.5004, 0.3336, 0.0516], ["Si", 0.6662, 0.6668, 0.0521], ["Si", 0.8335, 0.9993, 0.0534], ["Si", 0.665, 0.1665, 0.0532], ["Si", 0.8327, 0.5007, 0.0516], ["Si", 0.0016, 0.834, 0.0518], ["Si", 0.0006, 0.3342, 0.0533], ["C", 0.1667, 0.5, 0.0653], ["C", 0.3333, 0.8333, 0.0653], ["C", 0.1667, 1.0, 0.0653], ["C", 0.3333, 0.3333, 0.0653], ["C", 0.5, 0.6667, 0.0653], ["C", 0.5, 0.1667, 0.0653], ["C", 0.6667, 0.5, 0.0653], ["C", 0.8333, 0.8333, 0.0653], ["C", 0.6667, 1.0, 0.0653], ["C", 0.8333, 0.3333, 0.0653], ["C", 0.0, 0.6667, 0.0653], ["C", 0.0, 0.1667, 0.0653], ["Si", 0.1667, 0.5, 0.1047], ["Si", 0.3333, 0.8333, 0.1047], ["Si", 0.1667, 1.0, 0.1047], ["Si", 0.3333, 0.3333, 0.1047], ["Si", 0.5, 0.6667, 0.1047], ["Si", 0.5, 0.1667, 0.1047], ["Si", 0.6667, 0.5, 0.1047], ["Si", 0.8333, 0.8333, 0.1047], ["Si", 0.6667, 1.0, 0.1047], ["Si", 0.8333, 0.3333, 0.1047], ["Si", 0.0, 0.6667, 0.1047], ["Si", 0.0, 0.1667, 0.1047], ["C", 0.1667, 0.6667, 0.1178], ["C", 0.3333, 0.0, 0.1178], ["C", 0.1667, 0.1667, 0.1178], ["C", 0.3333, 0.5, 0.1178], ["C", 0.5, 0.8333, 0.1178], ["C", 0.5, 0.3333, 0.1178], ["C", 0.6667, 0.6667, 0.1178], ["C", 0.8333, 0.0, 0.1178], ["C", 0.6667, 0.1667, 0.1178], ["C", 0.8333, 0.5, 0.1178], ["C", 0.0, 0.8333, 0.1178], ["C", 0.0, 0.3333, 0.1178], ["Si", 0.1667, 0.6667, 0.1571], ["Si", 0.3333, 0.0, 0.1571], ["Si", 0.1667, 0.1667, 0.1571], ["Si", 0.3333, 0.5, 0.1571], ["Si", 0.5, 0.8333, 0.1571], ["Si", 0.5, 0.3333, 0.1571], ["Si", 0.6667, 0.6667, 0.1571], ["Si", 0.8333, 0.0, 0.1571], ["Si", 0.6667, 0.1667, 0.1571], ["Si", 0.8333, 0.5, 0.1571], ["Si", 0.0, 0.8333, 0.1571], ["Si", 0.0, 0.3333, 0.1571], ["C", 1.0, 0.5, 0.1701], ["C", 0.1667, 0.8333, 0.1701], ["C", 0.0, 0.0, 0.1701], ["C", 0.1667, 0.3333, 0.1701], ["C", 0.3333, 0.6667, 0.1701], ["C", 0.3333, 0.1667, 0.1701], ["C", 0.5, 0.5, 0.1701], ["C", 0.6667, 0.8333, 0.1701], ["C", 0.5, 1.0, 0.1701], ["C", 0.6667, 0.3333, 0.1701], ["C", 0.8333, 0.6667, 0.1701], ["C", 0.8333, 0.1667, 0.1701], ["Si", 1.0, 0.5, 0.2095], ["Si", 0.1667, 0.8333, 0.2095], ["Si", 0.0, 0.0, 0.2095], ["Si", 0.1667, 0.3333, 0.2095], ["Si", 0.3333, 0.6667, 0.2095], ["Si", 0.3333, 0.1667, 0.2095], ["Si", 0.5, 0.5, 0.2095], ["Si", 0.6667, 0.8333, 0.2095], ["Si", 0.5, 1.0, 0.2095], ["Si", 0.6667, 0.3333, 0.2095], ["Si", 0.8333, 0.6667, 0.2095], ["Si", 0.8333, 0.1667, 0.2095], ["C", 0.1667, 0.6667, 0.2226], ["C", 0.3333, 0.0, 0.2226], ["C", 0.1667, 0.1667, 0.2226], ["C", 0.3333, 0.5, 0.2226], ["C", 0.5, 0.8333, 0.2226], ["C", 0.5, 0.3333, 0.2226], ["C", 0.6667, 0.6667, 0.2226], ["C", 0.8333, 0.0, 0.2226], ["C", 0.6667, 0.1667, 0.2226], ["C", 0.8333, 0.5, 0.2226], ["C", 0.0, 0.8333, 0.2226], ["C", 0.0, 0.3333, 0.2226], ["H", 0.1667, 0.6667, 0.2448], ["H", 0.3333, 0.0, 0.2448], ["H", 0.1667, 0.1667, 0.2448], ["H", 0.3333, 0.5, 0.2448], ["H", 0.5, 0.8333, 0.2448], ["H", 0.5, 0.3333, 0.2448], ["H", 0.6667, 0.6667, 0.2448], ["H", 0.8333, 0.0, 0.2448], ["H", 0.6667, 0.1667, 0.2448], ["H", 0.8333, 0.5, 0.2448], ["H", 0.0, 0.8333, 0.2448], ["H", 0.0, 0.3333, 0.2448], ["N", 0.473, 0.156, 0.6685], ["N", 0.468, 0.8013, 0.8583], ["Dy", 0.1287, 0.1646, 0.7557], ["Dy", 0.0895, 0.0449, 0.6269], ["O", 0.0006, 0.886, 0.7075], ["Dy", 0.0749, 0.0889, 0.8787], ["O", 0.1469, 0.3216, 0.966], ["O", 0.1256, 0.2462, 0.9122], ["N", 0.5426, 0.4117, 0.8047], ["N", 0.0645, 0.3097, 0.7217], ["O", 0.4519, 0.9942, 0.8042], ["Dy", 0.3038, 0.7275, 0.6825], ["O", 0.1079, 0.1742, 0.8023], ["N", 0.0227, 0.4852, 0.6067], ["Dy", 0.2514, 0.3619, 0.6913], ["O", 0.9882, 0.4785, 0.9654], ["O", 0.6941, 0.85, 0.6023], ["N", 0.3018, 0.1375, 0.6072], ["O", 0.3551, 0.9032, 0.7136], ["N", 0.1415, 0.1416, 0.6674], ["Dy", 0.6011, 0.0594, 0.6978], ["Dy", 0.4838, 0.1367, 0.9391], ["O", 0.1468, 0.6238, 0.889], ["Dy", 0.379, 0.9581, 0.7588], ["Dy", 0.7027, 0.503, 0.9402], ["O", 0.0201, 0.5195, 0.7613], ["N", 0.3897, 0.2874, 0.719], ["O", 0.4142, 0.601, 0.9124], ["Dy", 0.2318, 0.5426, 0.7474], ["N", 0.8304, 0.2693, 0.8023], ["Dy", 0.5093, 0.8193, 0.9396], ["N", 0.1488, 0.9286, 0.8864], ["O", 0.9197, 0.6215, 0.8287], ["O", 0.4986, 0.9862, 0.9673], ["O", 0.8482, 0.6705, 0.6063], ["Dy", 0.5062, 0.4355, 0.7542], ["Dy", 0.9402, 0.3628, 0.6838], ["Dy", 0.8528, 0.2618, 0.7517], ["O", 0.6678, 0.6339, 0.8617], ["Dy", 0.2962, 0.372, 0.8139], ["Dy", 0.0048, 0.4992, 0.8069], ["O", 0.2351, 0.5456, 0.8205], ["Dy", 0.5999, 0.366, 0.6942], ["Dy", 0.0071, 0.6399, 0.6346], ["O", 0.8899, 0.5507, 0.6779], ["N", 0.1732, 0.5, 0.6646], ["Dy", 0.1323, 0.635, 0.9377], ["Dy", 0.951, 0.1474, 0.9404], ["Dy", 0.5976, 0.222, 0.8139], ["Dy", 0.7218, 0.6414, 0.818], ["Dy", 0.6886, 0.8525, 0.8746], ["Dy", 0.5185, 0.3898, 0.8699], ["Dy", 0.2533, 0.0412, 0.6991], ["Dy", 0.3596, 0.9645, 0.6338], ["Dy", 0.3073, 0.5797, 0.8726], ["O", 0.3841, 0.602, 0.7111], ["Dy", 0.6073, 0.6874, 0.6946], ["N", 0.9986, 0.1543, 0.5942], ["Dy", 0.9097, 0.0198, 0.6894], ["O", 0.3207, 0.6596, 0.9648], ["O", 0.689, 0.9033, 0.7117], ["O", 0.9101, 0.6373, 0.9148], ["O", 0.3317, 0.1837, 0.9642], ["O", 0.879, 0.0101, 0.8527], ["O", 0.153, 0.8346, 0.6061], ["O", 0.8359, 0.6875, 0.9663], ["N", 0.159, 0.825, 0.9606], ["O", 0.3949, 0.7582, 0.7655], ["O", 0.2195, 0.0245, 0.7498], ["Dy", 0.4826, 0.3111, 0.631], ["O", 0.7512, 0.3006, 0.7141], ["O", 0.3088, 0.3598, 0.8601], ["O", 0.2979, 0.4082, 0.7679], ["N", 0.8049, 0.14, 0.67], ["O", 0.8868, 0.9681, 0.9098], ["O", 0.614, 0.0651, 0.7488], ["O", 0.6867, 0.8622, 0.966], ["O", 0.6602, 0.3399, 0.606], ["O", 0.9984, 0.0133, 0.9664], ["Dy", 0.0069, 0.7003, 0.874], ["O", 0.4944, 0.8822, 0.6606], ["Dy", 0.4499, 0.7866, 0.8124], ["Dy", 0.8717, 0.074, 0.8095], ["N", 0.6753, 0.8218, 0.8023], ["O", 0.3372, 0.6873, 0.6051], ["O", 0.1838, 0.8197, 0.662], ["N", 0.4627, 0.4883, 0.6078], ["Dy", 0.6568, 0.8852, 0.7562], ["Dy", 0.4055, 0.9674, 0.8739], ["Dy", 0.3333, 0.3865, 0.9363], ["O", 0.5175, 0.5088, 0.9654], ["O", 0.883, 0.0693, 0.762], ["O", 0.5605, 0.5063, 0.6641], ["N", 0.6649, 0.3134, 0.9628], ["Dy", 0.6639, 0.6632, 0.6269], ["O", 0.7649, 0.8448, 0.6583], ["Dy", 0.0004, 0.8556, 0.9359], ["O", 0.5327, 0.0084, 0.6047], ["Dy", 0.6906, 0.9954, 0.6352], ["Dy", 0.9181, 0.6675, 0.717], ["Dy", 0.2146, 0.4712, 0.6218], ["N", 0.5317, 0.991, 0.9099], ["N", 0.6887, 0.5912, 0.7258], ["O", 0.5292, 0.2002, 0.8564], ["O", 0.5044, 0.3493, 0.914]]}, "definitions": "The barrier for holes is the channel's valence edge less the insulator's, and that for electrons is the insulator's conduction edge less the channel's. By our own rule, the glass's valence edge passes over one filled level for every 20 anions, which in oxides usually puts it 0.2 to 0.7 eV under the highest, and with nitrogen can put it further. Its conduction edge passes over up to as many empty levels that are spread over fewer than ten atoms.", "run_times": ["r²SCAN and HSE06 on the channel's crystal in our DFT code (8 atoms): 8 s on 16 vCPUs (Intel Xeon).", "melt, quench and vibrations of the glass with PET-MAD, 6 runs (99 atoms): 1,450 to 2,124 s each on 4 vCPUs (AMD EPYC).", "r²SCAN relaxation of the glass in our DFT code, 6 runs (99 atoms): 302 to 860 s each on 16 vCPUs (Intel Xeon).", "levels of the glass in our DFT code, once with HSE06 and twice with dielectric-dependent PBE0, 6 runs (99 atoms): 347 to 723 s each on 16 vCPUs (Intel Xeon).", "melt and quench of the insulator on the channel with PET-MAD, 10 runs (273 atoms): 664 to 1,235 s each on 16 vCPUs (AMD EPYC, Intel Xeon).", "r²SCAN relaxation of the stack in our DFT code, 10 runs (369 atoms): 326 to 943 s each on 16 vCPUs (Intel Xeon)."]}